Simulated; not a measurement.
{"formula": "Mg(OH)2", "space_group": "P-3m1", "property": "Seebeck coefficient against doping and temperature", "of": {"carriers": "electrons"}, "method": {"name": "Boltzmann equation at a constant relaxation time, on HSE06's bands with spin–orbit coupling, as our own script fitted them to its levels and r²SCAN's", "program": "The DFT code and BoltzTraP2 26.3.1", "known_error": "In our only tests with gaps over 1 eV in r²SCAN, on three oxides and TiCoSb, whose gaps reach 2.2 eV, it fell short of all 14 measured coefficients, typically by a third."}, "notes": ["BoltzTraP2 interpolated the bands from 165 k-points that symmetry leaves distinct, and misses further points near the edges by about 1 meV.", "Each mass is that of one parabolic band with as many electrons and the same conductivity or Seebeck coefficient.", "The values without an axis are for grains of all orientations side by side.", "While one sign of carrier conducts, the coefficient depends on how the relaxation time changes with energy, and not on its length. The second set of values has scattering in proportion to the density of states, which in doped crystals missed measurements by more, nearly always falling short, and sometimes had the wrong sign.", "The highest power factor is sought among the dopings of 10¹⁷ to 10²¹ per cm³ that give the coefficient the carriers' own sign, and leave the Fermi level within 0.5 eV of the gap.", "Doping only moves the Fermi level in the static crystal's bands, which is crude at 10²¹ per cm³. Phonon drag and polarons are left out, and whether the crystal can be so doped or so heated isn't calculated.", "The remaining notes are on the crystal's structure and ground state.", "The gap in r²SCAN+rVV10 is typically 20 to 30% too narrow, by our tests."], "caution": "Some of these results are doubtful; see the notes after them.", "structure": {"cell": {"a": 3.134, "c": 4.612}, "sites": [["Mg", "1a", 0, 0, 0], ["O", "2d", "1/3", "2/3", 0.2249], ["H", "2d", "1/3", "2/3", 0.4333]], "relaxed_in": "r²SCAN+rVV10", "starting_structure": "a measured one from the Crystallography Open Database"}, "values": {"net_doping_per_cm3": [1e+18, 1e+19, 1e+20, 1e+21], "seebeck_coefficient_microvolt_per_K": {"300 K": [-391, -201, -62, null], "600 K": [-481, -286, -115, null], "900 K": [-534, -338, -156, null]}, "seebeck_coefficient_with_scattering_by_density_of_states_microvolt_per_K": {"300 K": [-342, -160, -40, null], "600 K": [-433, -240, -80, null], "900 K": [-485, -290, -114, null]}, "seebeck_coefficient_by_axis_microvolt_per_K": {"a": {"300 K": [-391, -201, -62, null], "600 K": [-481, -286, -115, null], "900 K": [-534, -338, -156, null]}, "c": {"300 K": [-391, -202, -63, null], "600 K": [-482, -286, -116, null], "900 K": [-535, -338, -156, null]}}, "conductivity_over_relaxation_time_1e18_per_ohm_m_s": {"300 K": [0.062, 0.61, 5.9, null], "600 K": [0.06, 0.6, 5.8, null], "900 K": [0.059, 0.59, 5.7, null]}, "conductivity_over_relaxation_time_by_axis_1e18_per_ohm_m_s": {"a": {"300 K": [0.064, 0.64, 6.1, null], "600 K": [0.063, 0.62, 6.0, null], "900 K": [0.061, 0.61, 5.9, null]}, "c": {"300 K": [0.057, 0.57, 5.5, null], "600 K": [0.056, 0.55, 5.4, null], "900 K": [0.054, 0.54, 5.3, null]}}, "fermi_level_above_the_conduction_band_bottom_eV": {"300 K": [-0.05, 0.02, 0.17, null], "600 K": [-0.16, -0.03, 0.15, null], "900 K": [-0.29, -0.1, 0.13, null]}, "conductivity_mass_in_electron_masses": {"300 K": [0.46, 0.46, 0.48, null], "600 K": [0.47, 0.47, 0.48, null], "900 K": [0.48, 0.48, 0.49, null]}, "seebeck_mass_in_electron_masses": {"300 K": [0.45, 0.45, 0.46, null], "600 K": [0.45, 0.45, 0.46, null], "900 K": [0.46, 0.46, 0.46, null]}, "highest_power_factor_over_relaxation_time_1e10_W_per_m_K2_s": {"300 K": 2.8, "600 K": 7.8, "900 K": 14}, "doping_at_that_power_factor_per_cm3": {"300 K": 3e+19, "600 K": 8e+19, "900 K": 1e+20}, "seebeck_coefficient_at_that_power_factor_microvolt_per_K": {"300 K": -130, "600 K": -132, "900 K": -135}, "gap_of_these_bands_eV": 6.44}, "ground_state": {"method": "r²SCAN+rVV10", "program": "dft", "energy_above_hull_meV_per_atom": 0, "magnetic_order": "none"}, "notes_on_the_results": {"notes": ["The bands are r²SCAN's, corrected by a fit to HSE06's own levels at 72 k-points. Near the edges the fit misses a point that is left out of it by about 1 meV, on average.", "The bands have a gap of 6.44 eV, against a gap of 5.31 eV in r²SCAN with spin–orbit coupling.", "Within 0.3 eV of their bottom, the conduction bands have minima at Γ (one valley).", "A null Seebeck coefficient at one doping is where the Fermi level would lie over 0.5 eV beyond the gap, which wasn't calculated.", "The remaining notes are on the crystal's structure and ground state.", "Learned potentials relaxed some other structures of this formula and put them higher, and DFT didn't calculate them, so one may still be lower."]}, "run_times": {"this_property": ["r²SCAN single point, 2 runs (5 atoms): 4 s (288 k-points) and 5 s (1,176 k-points) on 4 vCPUs (AMD EPYC).", "r²SCAN single point with band energies, 2 runs (5 atoms, 288 k-points): 3 s (bands at 4 k-points) and 5 s (bands at 192 k-points) on 4 vCPUs (AMD EPYC).", "r²SCAN+SOC single point with band energies, 4 runs (5 atoms, 288 k-points): from 4 s (bands at 6 k-points) to 14 s (bands at 127 k-points) on 4 vCPUs, summing to 36 s.", "Gaussian-process model of a hybrid's correction to the bands, 3 runs: 1 s each on 4 vCPUs (AMD EPYC), summing to 3 s.", "HSE06+SOC single point with band energies, 2 runs (5 atoms, 144 k-points, light settings): 13 s (bands at 20 k-points) and 15 s (bands at 28 k-points) on 16 vCPUs (AMD EPYC).", "BoltzTraP2, band interpolation and Boltzmann transport (5 atoms, 5 bands, 165 irreducible k-points): 10 s on 4 vCPUs (AMD EPYC).", "BoltzTraP2, band interpolation and search for valleys (5 atoms, 5 bands, 165 irreducible k-points): 5 s on 4 vCPUs (AMD EPYC).", "Together these used 12 vCPU-minutes."]}}